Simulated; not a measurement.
{"formula": "RbMgRuBr6", "space_group": "P312", "property": "refractive index and optical absorption", "method": {"name": "r²SCAN+rVV10 by independent particles, moved to HSE06's gap, without excitons, local fields, phonons or spin–orbit coupling", "program": "dft", "known_error": "We have no test on magnets, and in our tests on 54 other crystals with direct gaps over 1.2 eV, it missed the refractive index measured below the gap by 3% on average."}, "notes": ["The onsets share the error of HSE06's gap. In our one test on a magnet of a 4d or 5d metal HSE06's gap was about 2 eV wider than the measured one, and in 44 magnetic insulators of 3d metals it missed by 0.7 eV on average.", "The remaining notes are on the crystal's structure and ground state.", "Without a U, the gap in r²SCAN+rVV10 of a compound with moments on an open d shell can be several times too narrow.", "r²SCAN+rVV10 can choose the wrong magnetic order, or give one to a crystal that really has none."], "caution": "Some of these results are doubtful; see the notes after them.", "structure": {"cell": {"a": 6.657, "c": 7.618}, "sites": [["Rb", "1a", 0, 0, 0], ["Mg", "1d", "1/3", "2/3", 0.5], ["Ru", "1f", "2/3", "1/3", 0.5], ["Br", "6l", 0.3731, 0.0152, 0.3063]], "relaxed_in": "r²SCAN+rVV10", "starting_structure": "a calculated one from the Alexandria database"}, "values": {"refractive_index_at_long_wavelengths": 1.89, "electronic_permittivity": 3.57, "refractive_index_at_589_nm": 2.01, "refractive_index_at_589_nm_by_polarisation": {"across c": 2.06, "along c": 1.91}, "birefringence_at_long_wavelengths": 0.068, "birefringence_at_589_nm": 0.276, "abbe_number": null, "onset_of_direct_absorption_at_1_per_μm_eV": 1.98, "onset_above_band_gap_eV": 0.11, "onset_of_direct_absorption_at_10_per_μm_eV": 3.41, "direct_absorption_at_589_nm_per_μm": 3.5, "efficiency_of_an_ideal_solar_cell_0.5_μm_thick_by_direct_absorption_percent": 11.4}, "ground_state": {"method": "r²SCAN+rVV10", "program": "dft", "energy_above_hull_meV_per_atom": 57, "magnetic_order": "ferromagnetic", "kind_of_order_is_decided_in_this_method": false}, "notes_on_the_results": {"notes": ["Every transition is moved up by 1.37 eV, which makes the least direct gap 1.88 eV, as in HSE06. That is also its band gap.", "The transition across r²SCAN+rVV10's least direct gap, at M, is forbidden or nearly so: its Kane energy 2|p|²/m is under 0.01 eV. No transition at that point up to 3.0 eV higher has a mean Kane energy of 1 eV.", "Some polarisation reaches 1 per μm at 1.95 eV, but from 2.36 to 3.26 eV none does, and only at 3.39 eV do they all. By axis, it is first reached at 1.97 eV across c and 3.37 eV along c. In between, the strongest absorption falls back to 0.00 per μm, at 2.57 eV.", "Up to 9 eV, the mean ε₂, smoothed by 0.1 eV, has 5 peaks, of which the lowest in energy and the most prominent are 0.54 at 2.1 eV, 1.4 at 3.5 eV, 4.0 at 5.4 eV and 3.6 at 6.6 eV.", "Light of 589 nm lies above the direct gap, so the index there is the real part of a complex one, which we haven't tested and which can change fast with the wavelength. The mean index doesn't rise from 656 nm to 486, where it is 2.01 and 1.95, so it has no Abbe number.", "Sunlight (AM1.5G) offers 17.5 mA/cm² above the band gap of 1.88 eV, of which a film 500 nm thick on a mirror, with no reflection at its front, absorbs 7.9. With only the radiative loss of a perfect absorber with that gap, a film's efficiency would be 11.4%. That is as uncertain as the absorption near the edge.", "The shift exceeds the gap that it corrects, so the strength of the absorption near the edge is uncertain. Where that absorption is strong, the index is uncertain too, even at long wavelengths. In a magnet one shift for all transitions is crude, and those within an ion's own shell, which colour many such crystals, are missing. Its magnetic order, with its orbitals, has less symmetry than the given structure, and so adds to any difference between polarisations. Domains, or warmth, would average that part out.", "The order of its spins splits polarisations that the given structure makes alike, so the spread of the onsets is unsure, and the birefringence may owe something to that order.", "A weaker band lies below the main absorption, and the onset at 1 per μm may be either's.", "The remaining notes are on the crystal's structure and ground state.", "The magnetic order is undecided, since the lowest states are too close to rank with confidence.", "A distortion to a lower symmetry strains the crystal by up to 0.3% and shifts atoms by up to 0.02 Å, which is averaged out in the structure that is given.", "The ground state leaves out spin–orbit coupling, which is strong on Ru, and can change or remove the moments, and with them the order and any gap."]}, "run_times": {"this_property": ["HSE06 single point (9 atoms, 24 k-points, spin-polarised): 38 s on 16 vCPUs (Intel Xeon).", "r²SCAN+rVV10 single point with independent-particle optics (9 atoms, 144 k-points, 72-point k-mesh for the optics, 95 bands, k·p interpolation between the k-points, spin-polarised): 79 s on 16 vCPUs (Intel Xeon).", "r²SCAN+rVV10 single point with independent-particle optics (9 atoms, 144 k-points, 1 k-point for the optics, 21 empty bands, spin-polarised): 99 s on 16 vCPUs (Intel Xeon).", "Together these used 58 vCPU-minutes."]}}